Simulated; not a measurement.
{"formula": "Nb3Se5Cl7", "space_group": "P2_1/m", "property": "band gap", "method": {"name": "HSE06, without phonons or spin–orbit coupling, but for the values that name the coupling", "program": "dft", "known_error": "We have no test on such crystals, and in our tests on other compounds of early transition metals HSE06 was usually wider than the measured gap, mostly an edge of absorption, by 0.4 to 1.0 eV."}, "notes": ["Coordinates of k are in the reciprocal axes of the conventional cell."], "structure": {"cell": {"a": 7.62, "b": 12.661, "c": 8.093, "beta": 106.88}, "sites": [["Nb", "2e", 0.0958, 0.25, 0.018], ["Nb", "4f", 0.4769, 0.1096, 0.4405], ["Se", "2e", 0.0719, 0.25, 0.7322], ["Se", "4f", 0.2112, 0.5298, 0.3728], ["Se", "4f", 0.3131, 0.026, 0.6548], ["Cl", "2e", 0.2103, 0.25, 0.3713], ["Cl", "2e", 0.5547, 0.25, 0.6833], ["Cl", "2e", 0.6754, 0.25, 0.3525], ["Cl", "4f", 0.1078, 0.6171, 0.9613], ["Cl", "4f", 0.3526, 0.1169, 0.0984]], "relaxed_in": "r²SCAN+rVV10", "starting_structure": "a measured one from the Crystallography Open Database"}, "values": {"band_gap_eV": 2.0, "gap_type": "indirect", "valence_top_at": "zone-boundary point k = (0.5, 0, 0)", "conduction_bottom_at": "zone-boundary point k = (0, 0, 0.5)", "least_direct_gap_eV": 2.04, "least_direct_gap_at": "zone-boundary point k = (0.5, 0, −0.5)", "band_gap_with_spin_orbit_eV": 2.0}, "measured": ["Measured: band gap 1.49 eV (monoclinic, 300 K)."], "ground_state": {"method": "r²SCAN+rVV10", "program": "dft", "energy_above_hull_meV_per_atom": 5, "band_gap_eV": 1.25, "magnetic_order": "none"}, "notes_on_the_results": {"notes": ["Spin–orbit coupling doesn't change the gap in r²SCAN on this structure, and so is taken not to change HSE06's."]}, "run_times": {"this_property": ["HSE06 single point with band energies (30 atoms, 12 k-points, bands at 7 k-points): 76 s on 32 vCPUs (Intel Xeon).", "r²SCAN single point (30 atoms, 12 k-points): 20 s on 4 vCPUs (AMD EPYC).", "r²SCAN single point (30 atoms, 63 k-points): 11 s on 16 vCPUs (AMD EPYC).", "r²SCAN single point with band energies, 3 runs (30 atoms, 12 k-points): from 10 s (bands at 17 k-points) to 56 s (bands at 70 k-points) on 16 vCPUs, summing to 97 s.", "r²SCAN+SOC single point with band energies (30 atoms, 12 k-points, with a search for the band edges over many further k-points): 94 s on 16 vCPUs (AMD EPYC).", "Together these used 96 vCPU-minutes.", "Of these, the runs added for a study of the band edges with spin–orbit coupling (methods run: r²SCAN, r²SCAN+SOC) used 55 vCPU-minutes.", "A calculation may also rest on runs that weren't added for it."]}}